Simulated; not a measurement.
{"formula": "Hf4InSn", "space_group": "Cmmm", "property": "orbital make-up of the electronic states", "method": {"name": "r²SCAN, with Löwdin's projections of the states", "program": "our DFT code", "known_error": "In our tests on 61 crystals, our DFT code and VASP agreed within 0.05 eV on a centre and 1 point on a share nine times in ten, but another choice of orbitals often changes a share by 10 to 60% of itself, and typically moves a centre by 0.1 eV, or by 0.3 for an early metal's d and 0.7 for a metal's p."}, "notes": ["Our DFT code projects the states on free atoms' orbitals, made orthogonal by Löwdin's method, and our own script averages over energy, so counts and shares are approximate.", "A shell's centre is the mean energy of the middle 80% of its filled states, over all its element's atoms, and its marks are the means around their 10% and 90% points. Its count includes its share of the bonds, so a formally empty shell has one too.", "Energies are from the Fermi level, and states are counted down to −17 eV. A shell may have gaps between its marks, so its centre is a mean and needn't be a level. Weight in a distant band can pull a mark far out, and the centre too.", "Densities of states are of both spins, and are converged to about 5%, except beside narrow peaks and in dips. Those at the Fermi level are averaged over about 0.1 eV, so beside a steep edge they take in its tail.", "The rest of the states lies in shells that aren't named, such as most elements' outer s, or in no orbital, as between the atoms. Most metals' empty p shells aren't projected on, so their neighbours' counts and shares take in part of that weight.", "These states are calculated without spin–orbit coupling, which would split Hf 5d, In 5p and Sn 5p."], "structure": {"cell": {"a": 4.398, "b": 13.638, "c": 4.406}, "sites": [["Hf", "4i", 0, 0.3294, 0], ["Hf", "4j", 0, 0.1712, 0.5], ["In", "2a", 0, 0, 0], ["Sn", "2c", 0.5, 0, 0.5]], "relaxed_in": "r²SCAN", "starting_structure": "a calculated one from the Alexandria database"}, "values": {"filled_shells": {"Hf 5d": {"electrons_per_atom": 3.0, "centre_eV": -1.83, "lower_mark_eV": -4.3, "upper_mark_eV": -0.4}, "In 5s": {"electrons_per_atom": 1.1, "centre_eV": -6.31, "lower_mark_eV": -9.6, "upper_mark_eV": -2.6}, "In 5p": {"electrons_per_atom": 2.3, "centre_eV": -3.38, "lower_mark_eV": -8.2, "upper_mark_eV": -0.8}, "Sn 5s": {"electrons_per_atom": 1.3, "centre_eV": -8.08, "lower_mark_eV": -9.9, "upper_mark_eV": -3.8}, "Sn 5p": {"electrons_per_atom": 2.9, "centre_eV": -3.35, "lower_mark_eV": -6.7, "upper_mark_eV": -0.9}}, "states_at_the_fermi_level_per_eV_per_atom": 0.74, "mean_states_per_eV_per_atom_in_ranges_from_the_fermi_level": {"−1.5 to 0 eV": 0.75, "−0.3 to 0 eV": 0.67, "0 to 0.3 eV": 0.65, "0 to 1.5 eV": 0.72}, "shares_at_the_fermi_level_percent": {"Hf 5d": 80, "In 5p": 8, "Sn 5p": 4, "In 5s": 2, "Sn 5s": 2, "the rest": 5}, "states_at_the_fermi_level_per_eV_per_atom_of_its_element": {"Hf 5d": 0.88, "In 5s": 0.1, "In 5p": 0.34, "Sn 5s": 0.07, "Sn 5p": 0.16}}, "ground_state": {"method": "r²SCAN", "program": "our DFT code", "energy_above_hull_meV_per_atom": 79, "magnetic_order": "none"}, "notes_on_the_results": {"notes": ["Within 1.5 eV of the Fermi level the density of states, per eV and atom and averaged over about 0.1 eV, is highest (1.27) at +1.05 eV. Within 1.5 eV of the Fermi level it is lowest (0.31) at +0.40 eV."]}, "run_times": {"this_property": ["Our DFT code, r²SCAN single point with density of states (6 atoms, 648 k-points, 3,840-point k-mesh for the density of states): 2.2 min on 16 vCPUs (Intel Xeon)."]}}